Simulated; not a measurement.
{"formula": "Ag3Bi3GeS8", "space_group": "R-3m", "property": "band gap", "method": {"name": "HSE06, without phonons or spin–orbit coupling, but for the values that name the coupling", "program": "dft", "known_error": "In our tests on 56 compounds of Tl, Pb or Bi, HSE06 without spin–orbit coupling missed the measured gap by 0.5 eV on average, and was usually too wide."}, "notes": ["The change that spin–orbit coupling makes to the gap is from HSE06 made self-consistent with it.", "In our tests on 16 gaps under 4 eV, HSE06 with the coupling was 0.2 eV narrower than measured on average, and it can be 1 eV narrower in an ionic crystal.", "Coordinates of k are in the reciprocal axes of the conventional cell."], "structure": {"cell": {"a": 7.911, "c": 19.024}, "sites": [["Ag", "9d", 0.5, 0, 0.5], ["Bi", "9e", 0.5, 0, 0], ["Ge", "3a", 0, 0, 0], ["S", "6c", 0, 0, 0.2478], ["S", "18h", 0.1448, 0.8552, 0.0768]], "relaxed_in": "r²SCAN", "starting_structure": "a calculated one from the Alexandria database"}, "values": {"band_gap_eV": 0.88, "gap_type": "indirect", "valence_top_at": "zone-boundary point k = (0, 0.5, 1)", "conduction_bottom_at": "Γ", "least_direct_gap_eV": 1.36, "least_direct_gap_at": "zone-boundary point k = (0, 0.5, 1)", "band_gap_with_spin_orbit_eV": 0.69, "least_direct_gap_with_spin_orbit_eV": 1.21}, "ground_state": {"method": "r²SCAN", "program": "dft", "energy_above_hull_meV_per_atom": 74, "band_gap_eV": 0.35, "band_gap_with_spin_orbit_eV": 0.31, "magnetic_order": "none"}, "notes_on_the_results": {"notes": ["The coupling changes the ground state's gap by at most a third, and on average narrows its direct gaps by under a third of the least one, so the bands are taken not to be inverted by it."]}, "run_times": {"this_property": ["HSE06 single point with band energies, 2 runs (15 atoms): 33 s (3×3×3 k-mesh, bands at 4 k-points) and 44 s (50 k-points, bands at 3 k-points) on 16 vCPUs (AMD EPYC).", "HSE06 single point, 2 runs (15 atoms): 16 s (3×3×3 k-mesh) and 21 s (50 k-points) on 16 vCPUs (AMD EPYC).", "HSE06+SOC single point with band energies (15 atoms, 3×3×3 k-mesh, bands at 2 k-points): 1.9 min on 32 vCPUs (AMD EPYC).", "Together these used 91 vCPU-minutes."]}}